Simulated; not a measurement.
{"formula": "Sc3ZrTi2N6", "space_group": "C2/m", "property": "electric field gradients and quadrupole couplings", "method": {"name": "r²SCAN", "program": "dft", "known_error": "In our tests on 74 crystals, 83 quadrupole couplings of various elements lay typically 10% from the measured ones, and within 25% four times in five, though small ones can be far off."}, "notes": ["The gradients are for atoms at rest. Vzz is the tensor's principal value of largest size. A coupling is the size of eQVzz/h, for the isotope's tabulated quadrupole moment Q (Stone, IAEA, INDC(NDS)-0833, 2021). A site's number counts its element's sites in the structure's order."], "caution": "Some of these results are doubtful; see the notes after them.", "structure": {"cell": {"a": 5.405, "b": 9.357, "c": 5.433, "beta": 109.37}, "sites": [["Sc", "2a", 0, 0, 0], ["Sc", "4g", 0, 0.3323, 0], ["Zr", "2d", 0, 0.5, 0.5], ["Ti", "4h", 0, 0.1661, 0.5], ["N", "4i", 0.2393, 0, 0.7409], ["N", "8j", 0.2491, 0.1704, 0.2582]], "relaxed_in": "r²SCAN", "starting_structure": "a calculated one from the Alexandria database"}, "values": {"sites": {"Sc1": {"Vzz_1e21_V_per_m2": -1.64, "asymmetry": 0.12, "Vzz_axis": "towards a neighbouring N", "isotope": "45Sc", "quadrupole_coupling_size_MHz": 8.75, "highest_NQR_line_MHz": 1.87}, "Sc2": {"Vzz_1e21_V_per_m2": 0.81, "asymmetry": 0.39, "Vzz_axis": "towards a neighbouring N", "isotope": "45Sc", "quadrupole_coupling_size_MHz": 4.29, "highest_NQR_line_MHz": 0.905}, "Zr": {"Vzz_1e21_V_per_m2": 0.46, "asymmetry": 0.24, "isotope": "91Zr", "quadrupole_coupling_size_MHz": 1.98, "highest_NQR_line_MHz": 0.587}, "Ti": {"Vzz_1e21_V_per_m2": -0.58, "asymmetry": 0.19, "isotope": "49Ti", "quadrupole_coupling_size_MHz": 3.44, "highest_NQR_line_MHz": 0.735}, "N1": {"Vzz_1e21_V_per_m2": -1.03, "asymmetry": 0.01, "isotope": "14N", "quadrupole_coupling_size_MHz": 0.508, "highest_NQR_line_MHz": 0.382}, "N2": {"Vzz_1e21_V_per_m2": -1.08, "asymmetry": 0.06, "isotope": "14N", "quadrupole_coupling_size_MHz": 0.532, "highest_NQR_line_MHz": 0.407}}}, "ground_state": {"method": "r²SCAN", "program": "dft", "energy_above_hull_meV_per_atom": 33, "magnetic_order": "none"}, "notes_on_the_results": {"notes": ["At Zr, Ti, N1 and N2, a coarser mesh of k-points may change the gradient by up to a quarter, or by 0.04 × 10²¹ V/m² where it is small."]}, "run_times": {"this_property": ["r²SCAN single point with electric field gradients, 2 runs (12 atoms): 10 s (9×9×9 k-mesh) and 19 s (1,470 k-points) on 16 vCPUs (AMD EPYC)."]}}